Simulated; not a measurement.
{"formula": "KAl2Br8", "space_group": "P-1", "property": "effective masses", "method": {"name": "r²SCAN+rVV10 without spin–orbit coupling or phonons, as the bare bands' conductivity masses, averaged over each edge's carriers at 300 K", "program": "The DFT code and BoltzTraP2 26.3.1"}, "notes": ["A carrier's mass is the harmonic mean over directions.", "The distance to the next band is the least at one k-point, among the states within 0.1 eV of the edge.", "The moments are held in their order, which a real crystal may have lost at 300 K. Another order, even of nearly the same energy, can halve or double a heavy mass.", "Values are capped at 50 mₑ. A heavier mass is only rough, and the interpolation's noise can make it far too light.", "The remaining notes are on the crystal's structure and ground state.", "Where the moments lie on non-metals, the gap in r²SCAN+rVV10 can be far narrower than a hybrid functional's.", "r²SCAN+rVV10 can choose the wrong magnetic order, or give one to a crystal that really has none."], "caution": "Some of these results are doubtful; see the notes after them.", "structure": {"cell": {"a": 6.448, "b": 7.798, "c": 7.911, "alpha": 75.87, "beta": 87.38, "gamma": 75.2}, "sites": [["K", "1a", 0, 0, 0], ["Al", "2i", 0.1952, 0.3231, 0.2762], ["Br", "2i", 0.1311, 0.7413, 0.7189], ["Br", "2i", 0.1805, 0.6167, 0.2868], ["Br", "2i", 0.3804, 0.1644, 0.5475], ["Br", "2i", 0.3845, 0.2272, 0.0496]], "relaxed_in": "r²SCAN+rVV10", "starting_structure": "a calculated one from the Alexandria database"}, "values": {"electron_mass_mₑ": 45, "electron_masses_by_direction_mₑ": {"at 6° from c": 19, "at 16° from [1−10]": "over 50", "at 16° from [110]": "over 50"}, "electron_mass_within_layers_mₑ": "over 50", "electron_density_of_states_mass_mₑ": 14, "effective_density_of_conduction_states_at_300_K_per_cm3": 1.3e+21, "distance_to_the_next_conduction_band_of_its_spin_eV": 3.95, "hole_mass_mₑ": 11, "hole_masses_by_direction_mₑ": {"at 13° from [101]": 8.4, "at 24° from [10−1]": 8.6, "at 8° from the normal to the ac plane": 24}, "hole_mass_within_layers_mₑ": 12, "hole_density_of_states_mass_mₑ": 9.8, "effective_density_of_valence_states_at_300_K_per_cm3": 7.7e+20, "distance_to_the_next_valence_band_of_its_spin_eV": 0.0}, "ground_state": {"method": "r²SCAN+rVV10", "program": "dft", "energy_above_hull_meV_per_atom": 75, "magnetic_order": "antiferromagnetic", "kind_of_order_is_decided_in_this_method": false}, "notes_on_the_results": {"notes": ["Electrons: 19.1 mₑ at 6° from c, 83 at 16° from [1−10] and 420 at 16° from [110], with a harmonic mean of 44.8. Within the layers the mass runs from 64 mₑ at 10° from [1−10] to 310 at 21° from [110], with a harmonic mean of 110. Their density-of-states mass, with all bands and valleys, is 13.8 mₑ. At the edge's own wavevector, the next band of its spin lies 5.07 eV higher. Among the states within 0.1 eV of the edge, that vertical distance falls to about 3.95 eV.", "The gap of these bands, 0.85 eV, is well under HSE06's, 1.62, so their edges may be other states than the real ones, or have other shapes.", "The magnetic cell is twice as large as the crystal's primitive cell. That folds the bands, so the next band can be the same one, brought from another wavevector.", "The remaining notes are on the crystal's structure and ground state.", "The crystal's relaxation began in space group C2/m with 11 atoms in the primitive cell, and didn't keep that symmetry.", "The magnetic order is undecided, since the lowest states are too close to rank with confidence.", "The gap depends on the order: in r²SCAN+rVV10 and on the same k-points, another state, with a net moment of 1.0 μB per formula unit, has a gap that is 0.06 eV narrower."], "on_the_method": {"known_error": "We have no test on magnets or on bands as narrow as its electrons' and holes', whose masses depend strongly on the functional, and whose real carriers often hop as small polarons."}}, "run_times": {"this_property": ["r²SCAN+rVV10 single point with band energies, 6 runs (22 atoms, 48 k-points, spin-polarised): from 26 s (bands at 2 k-points) to 2.6 min (bands at 320 k-points) on 16 vCPUs (Intel Xeon), summing to 8.9 min.", "BoltzTraP2, band interpolation and Boltzmann transport (22 atoms, 26 bands, 339 irreducible k-points): 7 s on 4 vCPUs (Intel Xeon).", "Together these used 2.4 vCPU-hours."]}}